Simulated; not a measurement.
{"formula": "Rb2SrPbSb2", "space_group": "Ibam", "property": "Mössbauer parameters", "of": {"nucleus": "121Sb"}, "method": {"name": "r²SCAN+rVV10", "program": "dft", "known_error": "In our tests its isomer shifts missed 16 measured ones by 0.5 mm/s on average, and its quadrupole couplings missed 83 measured ones of various elements, three of them Sb's, by 10% in the median."}, "notes": ["The parameters are for atoms at rest. Velocities are for the γ ray of 37.13 keV. The coupling is eQVzz, for the ground level's tabulated quadrupole moment Q of −543 mb (Stone, IAEA, INDC(NDS)-0833, 2021).", "The isomer shift is against InSb, from the density at the nucleus by a straight line that is fitted to the measured shifts of 16 sites. In our tests that line put InSb itself at +0.47 mm/s, and not at zero. How well it ranks similar crystals hasn't been tested.", "Spin–orbit coupling is left out, which can move the gradients at and beside Pb and Sb. In our tests it moved some heavy elements' by next to nothing, and Bi's in Bi₂Se₃ by over half.", "Where the asymmetry is near 1, the signs and Vzz's axis say little.", "The remaining notes are on the crystal's structure and ground state.", "Without spin–orbit coupling, the gap in r²SCAN+rVV10 of a compound of Pb, Bi or Po can be far wider than the real one, as it is in PbTe and Bi₂Te₃."], "values": {"sites": {"Sb": {"isomer_shift_mm_per_s": 0.2, "quadrupole_coupling_mm_per_s": 8.14, "Vzz_1e21_V_per_m2": 18.6, "asymmetry": 0.99}}}, "structure": {"cell": {"a": 7.581, "b": 17.216, "c": 7.778}, "sites": [["Rb", "8j", 0.2237, 0.3203, 0], ["Sr", "4a", 0, 0, 0.25], ["Pb", "4b", 0.5, 0, 0.25], ["Sb", "8j", 0.2457, 0.6056, 0]], "relaxed_in": "r²SCAN+rVV10", "starting_structure": "a calculated one from the Alexandria database"}, "ground_state": {"method": "r²SCAN+rVV10", "program": "dft", "energy_above_hull_meV_per_atom": 40, "magnetic_order": "none"}, "notes_on_the_results": {"notes": ["At Sb the asymmetry is so near 1 that the quadrupole coupling and Vzz have no sign.", "By Löwdin's projections, Sb's valence shell holds 1.66 s and 4.05 p electrons, of which the p orbital along the axis of Vzz holds 1.51 electrons, and the two across it 1.27 each on average. These counts move charge from anions to cations, so they compare only between sites with like neighbours, and to about 0.03 electron. In our tests such counts followed large changes of a gradient, but not always those of about 10%. In a few test crystals an s electron was worth about −19 mm/s of shift, and a p electron +1."]}, "run_times": {"this_property": ["r²SCAN+rVV10 single point with electric field gradients (12 atoms, 75 k-points): 43 s on 4 vCPUs (Intel Xeon).", "r²SCAN+rVV10 single point (12 atoms, 75 k-points): 48 s on 4 vCPUs (Intel Xeon).", "Together these used 6.1 vCPU-minutes."]}}